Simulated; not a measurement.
{"formula": "SrCaAs2", "space_group": "P-62m", "property": "refractive index and optical absorption", "method": {"name": "r²SCAN+rVV10 by independent particles, moved to HSE06's gap, without excitons, local fields, phonons or spin–orbit coupling", "program": "dft", "known_error": "In our tests on 54 crystals with direct gaps over 1.2 eV, it missed the refractive index measured below the gap by 3% on average, while Abbe numbers were about a quarter too high, and absorption near the edge was often only half the measured."}, "notes": ["Local fields, which are strong in a molecule or a molecular ion, would lower the index most along its bonds, and can halve the birefringence."], "caution": "Some of these results are doubtful; see the notes after them.", "structure": {"cell": {"a": 8.027, "c": 6.083}, "sites": [["Sr", "3f", 0.3544, 0, 0], ["Ca", "3g", 0.6856, 0, 0.5], ["As", "2e", 0, 0, 0.2118], ["As", "4h", "1/3", "2/3", 0.2946]], "relaxed_in": "r²SCAN+rVV10", "starting_structure": "a calculated one, made by putting other elements into a structure from the Materials Project or the Crystallography Open Database and relaxing it with the learned potential PET-OMat"}, "values": {"refractive_index_at_long_wavelengths": 2.78, "electronic_permittivity": 7.71, "refractive_index_at_589_nm": 3.32, "refractive_index_at_589_nm_by_polarisation": {"across c": 2.81, "along c": 4.16}, "birefringence_at_long_wavelengths": 0.743, "birefringence_at_589_nm": 1.354, "abbe_number": null, "onset_of_direct_absorption_at_1_per_μm_eV": 2.03, "onset_above_band_gap_eV": 1.36, "onset_of_direct_absorption_at_10_per_μm_eV": 2.55, "direct_absorption_at_589_nm_per_μm": 2.0, "efficiency_of_an_ideal_solar_cell_0.5_μm_thick_by_direct_absorption_percent": 5.6}, "ground_state": {"method": "r²SCAN+rVV10", "program": "dft", "energy_above_hull_meV_per_atom": 9, "magnetic_order": "none"}, "notes_on_the_results": {"notes": ["Every transition is moved up by 0.44 eV, which makes the least direct gap 1.51 eV, as in HSE06. The band gap in HSE06 is 0.67 eV, and without phonons nothing is absorbed between the two.", "The transition across r²SCAN+rVV10's least direct gap, at H, is forbidden or nearly so: its Kane energy 2|p|²/m is under 0.01 eV. The first transition at that point whose mean Kane energy is 1 eV or more lies 1.15 eV higher.", "Direct absorption that is under 1 per μm, but can still matter in a thick piece, begins at the least direct gap of 1.51 eV.", "The polarisations' onsets lie close together: their spread, from where one reaches 1 per μm to where all do, is 0.07 eV.", "Up to 9 eV, the mean ε₂, smoothed, has peaks of 11 at 2.9 eV and 9.1 at 4.4 eV.", "Light of 589 nm lies above the direct gap, so the index there is the real part of a complex one, which we haven't tested and which can change fast with the wavelength. The mean index rises by 0.6842 from 656 to 486 nm, for an Abbe number of 3.4, which doesn't count, since the crystal absorbs at or near those wavelengths.", "Sunlight (AM1.5G) offers 61.1 mA/cm² above the band gap of 0.67 eV, of which a film 500 nm thick on a mirror, with no reflection at its front, absorbs 16.7 by direct transitions. With only the radiative loss of a perfect absorber with that gap, a film's efficiency would be 5.6%. With so indirect a gap a real film also absorbs with a phonon's help, as silicon does, and could be far more efficient.", "Spin–orbit coupling, which is left out, narrows the band gap by 0.08 eV, and may move the onsets by as much.", "The onsets share the error of HSE06's gap. In our tests on 27 semiconductors to which it gave under 1 eV, HSE06 missed the measured gap by 0.2 eV on average.", "The remaining notes are on the crystal's structure and ground state.", "The crystal lies 9 meV per atom above another structure of this formula, one from our own calculations in space group P6_3/mmc.", "In r²SCAN+rVV10, a gap as narrow as this crystal's is often half the real one, or less."]}, "run_times": {"this_property": ["HSE06 single point with band energies (12 atoms, 80 k-points, bands at 4 k-points): 78 s on 16 vCPUs (AMD EPYC).", "r²SCAN+rVV10 single point with independent-particle optics, 2 runs (12 atoms, 150 k-points): 53 s (1 k-point for the optics, 49 empty bands) and 10 min (91 empty bands) on 4 vCPUs (AMD EPYC).", "Together these used 65 vCPU-minutes."]}}